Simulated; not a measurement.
{"formula": "TbNi2P2", "space_group": "I4/mmm", "property": "orbital make-up of the electronic states", "method": {"name": "r²SCAN, with Löwdin's projections of the states", "program": "our DFT code", "known_error": "In our tests on 61 crystals, our DFT code and VASP agreed within 0.05 eV on a centre and 1 point on a share nine times in ten, but another choice of orbitals often changes a share by 10 to 60% of itself, and typically moves a centre by 0.1 eV, or by 0.3 for an early metal's d and 0.7 for a metal's p."}, "notes": ["Our DFT code projects the states on free atoms' orbitals, made orthogonal by Löwdin's method, and our own script averages over energy, so counts and shares are approximate.", "A shell's centre is the mean energy of the middle 80% of its filled states, over all its element's atoms, and its marks are the means around their 10% and 90% points. Its count includes its share of the bonds, so a formally empty shell has one too.", "Energies are from the Fermi level, and states are counted down to −12 eV, or −17 for Tb 5d and P 3p. A shell may have gaps between its marks, so its centre is a mean and needn't be a level. Weight in a distant band can pull a mark far out, and the centre too.", "Densities of states are of both spins, and are converged to about 5%, except beside narrow peaks and in dips. Those at the Fermi level are averaged over about 0.1 eV, so beside a steep edge they take in its tail.", "The rest of the states lies in shells that aren't named, such as most elements' outer s, or in no orbital, as between the atoms. Most metals' empty p shells aren't projected on, so their neighbours' counts and shares take in part of that weight.", "The d shell of Tb is wide enough to take in part of the neighbours' states, so its weight in the filled states and at the Fermi level can be too high.", "The remaining notes are on the crystal's structure and ground state.", "Tb is calculated as trivalent, with its 4f electrons held in the core, so their moment and levels are left out. Its PAW file is pslibrary's, regenerated with an added f projector that was set by agreement with VASP."], "structure": {"cell": {"a": 3.868, "c": 9.324}, "sites": [["Tb", "2a", 0, 0, 0], ["Ni", "4d", 0, 0.5, 0.25], ["P", "4e", 0, 0, 0.3752]], "relaxed_in": "r²SCAN", "starting_structure": "a measured one from the Crystallography Open Database"}, "values": {"filled_shells": {"Tb 5d": {"electrons_per_atom": 2.4, "centre_eV": -3.82, "lower_mark_eV": null, "upper_mark_eV": -0.7}, "Ni 3d": {"electrons_per_atom": 8.9, "centre_eV": -2.52, "lower_mark_eV": -4.7, "upper_mark_eV": -0.9}, "P 3p": {"electrons_per_atom": 3.7, "centre_eV": -5.32, "lower_mark_eV": -7.8, "upper_mark_eV": -2.1}}, "states_at_the_fermi_level_per_eV_per_atom": 0.31, "mean_states_per_eV_per_atom_in_ranges_from_the_fermi_level": {"−1.5 to 0 eV": 0.66, "−0.3 to 0 eV": 0.37, "0 to 0.3 eV": 0.25, "0 to 1.5 eV": 0.32}, "shares_at_the_fermi_level_percent": {"Ni 3d": 48, "P 3p": 24, "Tb 5d": 19, "the rest": 9}, "states_at_the_fermi_level_per_eV_per_atom_of_its_element": {"Tb 5d": 0.29, "Ni 3d": 0.38, "P 3p": 0.19}}, "ground_state": {"method": "r²SCAN", "program": "our DFT code", "energy_above_hull_meV_per_atom": 0, "magnetic_order_without_4f_moments": "none"}, "repeats": [{"of": "the analysis of the shells", "report": ["Where the record gives no value, any figure that this repeat has for it isn't a value either.", "Our own script projected VASP's r²SCAN states of our DFT code's structure on free atoms' orbitals, made orthogonal by Löwdin's method, so counts and shares are approximate.", "Filled states per atom, of the shells that this analysis covers, with their centre, and in brackets their mean energies around the 10% and the 90% mark: Tb 5d, 2.5 electrons at −3.97 eV (−11.10 to −0.68); Ni 3d, 8.9 electrons at −2.51 eV (−4.64 to −0.87); P 3p, 3.7 electrons at −5.33 eV (−7.84 to −2.07).", "Energies are from the Fermi level, and states are counted down to −12 eV, or −17 for Tb 5d and P 3p. A shell may have gaps between its marks, and a little weight in a distant band can pull either one far out. The d shell of Tb is wide enough to take in part of its neighbours' states, so its count can be too high."]}, {"of": "the analysis of the Fermi level", "report": ["Where the record gives no value, any figure that this repeat has for it isn't a value either.", "Our own script projected VASP's r²SCAN states of our DFT code's structure on free atoms' orbitals, made orthogonal by Löwdin's method, so counts and shares are approximate.", "States at the Fermi level, per eV and per atom of each element: Tb 5d 0.282, Ni 3d 0.368 and P 3p 0.180. So the states there are 19% Tb 5d, 49% Ni 3d, 24% P 3p and 9% in other orbitals. The d shell of Tb is wide enough to take in part of its neighbours' states, so its share can be too high.", "All the states, of both spins, per eV and atom: 0.302 at the Fermi level. Below it they average 0.368 over 0.3 eV and 0.664 over 1.5 eV, and above it 0.249 and 0.317.", "Within 1.5 eV of the Fermi level, and averaged over about 0.1 eV, that density is highest (1.36) at −0.80 eV, and stays above half of that from −1.13 to −0.63 eV. It is lowest (0.18) at +0.60 eV."]}], "notes_on_the_results": {"notes": ["Part of Tb 5d lies far down, among the s bands, which pull its lower mark down to −10.7 eV, so that isn't given as a value.", "Within 1.5 eV of the Fermi level the density of states, per eV and atom and averaged over about 0.1 eV, is highest (1.36) at −0.80 eV. It stays above half of that from −1.13 to −0.63 eV. Within 1.5 eV of the Fermi level it is lowest (0.18) at +0.60 eV."]}, "run_times": {"this_property": ["Our DFT code, r²SCAN single point with density of states (5 atoms, 10×10×10 k-mesh, 18×18×18 k-mesh for the density of states): 21 s on 4 vCPUs (AMD EPYC)."]}}